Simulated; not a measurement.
{"material": "amorphous Y₀.₆Al₀.₄O₁.₅ on monolayer MoS₂", "family": "amorphous insulators on monolayer channels", "design": {"channel": "MoS2", "host": "Y", "guest": "Al", "share": 0.4, "nitrogen": 0}, "what": "one periodic stack of amorphous Y₀.₆Al₀.₄O₁.₅ and monolayer MoS₂, with two interfaces", "formula": "Al19Mo12Y29H8O76S24", "method": "A stack is periodic, with one perfect trigonal prismatic sheet of 12 formula units between the two faces of a film of the insulator. The film was melted and quenched alone by the learned potential PET-MAD, with every mass set to 25 u, and four hydrogens on each face, which extra anions balance (two H₂O in an oxide). Restraints kept it within 21 Å, the anions apart, and each hydrogen on an anion near its face. That potential, with D3's dispersion, laid the sheet on the film and set the stack's height. Then r²SCAN+rVV10 relaxed its atoms for up to about eight steps at Γ, and r²SCAN at one other k-point lined up the sheet and the film's middle by the potentials at their atoms. The insulator's edges are medians over 6 cells of the glass alone, which PET-MAD quenched and r²SCAN relaxed. They are from PBE0 with 1/ε∞ of exact exchange, in one snapshot of PET-MAD's zero-point and 300 K vibrations. The sheet is cut from the 2H crystal, as r²SCAN+rVV10 relaxes that. Its edges are the free sheet's in HSE06, each moved as spin–orbit coupling moves r²SCAN's. The code is our DFT code, but for the crystal, the spin–orbit shifts and the glass's ε∞, which are VASP's.", "check_against_measurements": {"summary": "This method failed its check, against 20 barriers for holes by photoemission on MoS₂ and WS₂ of one or more layers. A change of insulator was 1.31 eV off (root mean square), where 0.5 was allowed and predicting no change gives 1.28. The values were 1.0 eV off, and the worst, one each of TiO₂ and ZnO, 2.5 eV. Three changes of channel on silica were 0.95 eV off, against 0.57. Six conduction edges by internal photoemission were from 0.4 eV too low to 1.4 eV too high. These figures are from before hydrogen was tethered to the anions in the melt. The channel's gap, which the barrier for electrons subtracts, is unchecked, as are the density, the permittivity and the bonds.", "properties": {}}, "caveats": ["The barriers rest on the dipoles of the film's faces, which the potential and the assumed amount of hydrogen set, and the standard errors leave that out. The potential feels no long-range field, and nothing keeps a film unpolarised. So a stack's barriers are for the film's middle, between faces whose own can differ by 2 eV. An insulator that is grown on a sheet may meet it quite differently, and its screening of the sheet's gap isn't included.", "A stack has a gap if r²SCAN gives it over 0.3 eV at its one k-point. The others are averaged in, and the mean is unsound if they are the majority.", "By our own rule, a cell is partly crystallised if its cations' strongest Bragg peak is over half a perfect crystal's. Glassy ones have 0.15 to 0.4 of it, and some lie between.", "The hybrid's gaps of these glasses can miss those of real films by about 2 eV either way. Silica's is 9.9 eV against a measured 8.9 (Afanas'ev and Stesmans, 2000).", "The quick quench leaves defects in some films, such as molecules of water, or silicon with under four anions."], "this_stack": {"electron_barrier_ev": 3.4, "hole_barrier_ev": 0.717, "r2scan_gap_at_one_k_point_ev": 1.269}, "mean_of_all_stacks": {"electron_barrier_ev": 3.215, "hole_barrier_ev": 0.903, "percent_with_a_gap": 100.0}, "partly_crystallised": false, "strongest_bragg_peak_of_the_cations": 0.256, "closest_pair_across_without_hydrogen": {"atoms": "S–O", "angstrom": 2.95}, "hydrogens_on_no_anion": 0, "oxygens_with_two_or_more_hydrogens": 0, "quench_ps": 14.7, "structure_from_learned_potential": {"lattice_angstrom": [[11.0, 0.0, 0.0], [-5.5, 9.526, 0.0], [0.0, 0.0, 24.357]], "sites_fractional": [["Mo", 0.1663, 0.6816, 0.0515], ["S", 0.835, 0.3506, 0.9875], ["S", 0.8358, 0.3502, 0.1153], ["Mo", 0.3337, 0.0154, 0.0514], ["S", 0.0004, 0.6827, 0.988], ["S", 0.0003, 0.6821, 0.1159], ["Mo", 0.1665, 0.1833, 0.0507], ["S", 0.835, 0.849, 0.9879], ["S", 0.8344, 0.849, 0.1159], ["Mo", 0.3331, 0.5176, 0.0497], ["S", 0.9995, 0.1826, 0.9873], ["S", 0.0016, 0.1843, 0.1153], ["Mo", 0.5001, 0.848, 0.0508], ["S", 0.1658, 0.5167, 0.9866], ["S", 0.168, 0.5163, 0.1149], ["Mo", 0.5016, 0.3507, 0.0504], ["S", 0.1662, 0.0155, 0.9882], ["S", 0.1683, 0.0178, 0.1151], ["Mo", 0.6684, 0.6825, 0.0514], ["S", 0.3337, 0.3513, 0.9869], ["S", 0.334, 0.352, 0.1121], ["Mo", 0.8352, 0.0155, 0.0519], ["S", 0.5027, 0.6829, 0.9865], ["S", 0.5004, 0.681, 0.114], ["Mo", 0.6695, 0.1837, 0.0515], ["S", 0.3331, 0.8481, 0.9876], ["S", 0.3341, 0.8495, 0.1151], ["Mo", 0.8346, 0.5164, 0.0517], ["S", 0.5025, 0.1815, 0.9879], ["S", 0.5013, 0.1838, 0.1142], ["Mo", 0.0004, 0.8484, 0.0521], ["S", 0.6689, 0.5174, 0.9874], ["S", 0.6666, 0.515, 0.1151], ["Mo", 0.0017, 0.3505, 0.0511], ["S", 0.6688, 0.0162, 0.9877], ["S", 0.666, 0.015, 0.1148], ["Y", 0.6098, 0.3785, 0.4819], ["Y", 0.3834, 0.5375, 0.3975], ["O", 0.758, 0.8457, 0.5678], ["Al", 0.8863, 0.463, 0.6], ["Y", 0.4726, 0.4756, 0.8452], ["O", 0.9636, 0.5449, 0.2749], ["Y", 0.9169, 0.923, 0.6354], ["Y", 0.0028, 0.687, 0.7153], ["O", 0.3261, 0.8416, 0.5494], ["Al", 0.2082, 0.7059, 0.4145], ["O", 0.8212, 0.3163, 0.6463], ["Al", 0.1214, 0.261, 0.5752], ["Y", 0.5712, 0.7866, 0.6289], ["Al", 0.8552, 0.1804, 0.6205], ["O", 0.4046, 0.2845, 0.7815], ["Al", 0.8413, 0.5545, 0.8203], ["O", 0.4392, 0.6445, 0.5518], ["O", 0.5458, 0.5701, 0.7657], ["O", 0.1352, 0.9117, 0.7705], ["O", 0.5133, 0.3147, 0.6605], ["O", 0.5637, 0.1755, 0.4388], ["O", 0.3884, 0.0946, 0.2417], ["O", 0.6665, 0.2028, 0.731], ["Al", 0.7099, 0.7152, 0.7496], ["Al", 0.8753, 0.6018, 0.4182], ["O", 0.1994, 0.3904, 0.734], ["O", 0.0491, 0.0649, 0.2462], ["O", 0.8231, 0.3951, 0.7962], ["O", 0.5338, 0.913, 0.6959], ["O", 0.6951, 0.5846, 0.2556], ["O", 0.4214, 0.4861, 0.3145], ["Al", 0.8505, 0.3372, 0.7303], ["O", 0.7805, 0.2508, 0.3487], ["O", 0.679, 0.475, 0.8543], ["O", 0.7455, 0.0043, 0.408], ["Y", 0.7824, 0.6592, 0.5516], ["O", 0.2267, 0.9459, 0.8679], ["O", 0.2826, 0.64, 0.4638], ["Y", 0.5181, 0.8944, 0.3909], ["Al", 0.0494, 0.2209, 0.7087], ["O", 0.3364, 0.3068, 0.2251], ["O", 0.0567, 0.0797, 0.5736], ["O", 0.9573, 0.1584, 0.3285], ["O", 0.3613, 0.02, 0.6982], ["Al", 0.3851, 0.4655, 0.5328], ["Y", 0.1929, 0.5251, 0.6623], ["O", 0.8973, 0.6141, 0.6302], ["Al", 0.4662, 0.3203, 0.5939], ["O", 0.5089, 0.2526, 0.3351], ["Y", 0.5657, 0.0394, 0.237], ["O", 0.4204, 0.4159, 0.4651], ["O", 0.812, 0.4507, 0.5346], ["O", 0.0699, 0.2963, 0.6407], ["O", 0.2903, 0.6762, 0.3576], ["O", 0.826, 0.6495, 0.7639], ["O", 0.932, 0.2306, 0.5544], ["Y", 0.9291, 0.7203, 0.2802], ["O", 0.4428, 0.7628, 0.2366], ["O", 0.2285, 0.7406, 0.6715], ["O", 0.7487, 0.864, 0.7865], ["O", 0.1835, 0.3693, 0.3845], ["O", 0.0323, 0.6039, 0.4363], ["O", 0.8737, 0.0752, 0.6748], ["O", 0.2961, 0.7868, 0.7809], ["O", 0.4965, 0.2003, 0.5577], ["O", 0.1204, 0.4165, 0.2583], ["Y", 0.7802, 0.0368, 0.5054], ["Y", 0.5646, 0.1381, 0.6503], ["O", 0.8115, 0.8584, 0.3033], ["O", 0.7369, 0.4339, 0.4069], ["O", 0.4105, 0.5925, 0.6645], ["Al", 0.1975, 0.0057, 0.7075], ["O", 0.1454, 0.1301, 0.7185], ["Y", 0.5474, 0.352, 0.2573], ["Y", 0.7163, 0.0221, 0.7584], ["Y", 0.1958, 0.6416, 0.2759], ["O", 0.2006, 0.1266, 0.3605], ["Y", 0.5835, 0.684, 0.2845], ["Al", 0.399, 0.7532, 0.5141], ["O", 0.6032, 0.067, 0.8297], ["O", 0.1921, 0.3749, 0.5167], ["O", 0.5834, 0.734, 0.3755], ["O", 0.7798, 0.0738, 0.2407], ["Y", 0.5908, 0.2596, 0.8106], ["Y", 0.8094, 0.8363, 0.3983], ["O", 0.7769, 0.6515, 0.4635], ["O", 0.2968, 0.5039, 0.8525], ["Y", 0.198, 0.2904, 0.301], ["Y", 0.3092, 0.0187, 0.331], ["Y", 0.4102, 0.4137, 0.7078], ["Y", 0.1167, 0.4402, 0.807], ["Y", 0.033, 0.4337, 0.4937], ["O", 0.2277, 0.0745, 0.4893], ["Y", 0.1353, 0.764, 0.594], ["O", 0.07, 0.5345, 0.5835], ["Al", 0.0605, 0.9814, 0.5171], ["O", 0.3961, 0.2419, 0.8776], ["O", 0.7266, 0.7592, 0.6778], ["Y", 0.2086, 0.1246, 0.8195], ["Y", 0.8877, 0.3206, 0.2666], ["Y", 0.3973, 0.0281, 0.4931], ["O", 0.562, 0.4802, 0.5568], ["O", 0.9285, 0.2356, 0.7552], ["O", 0.9161, 0.7267, 0.3676], ["O", 0.3128, 0.3331, 0.5917], ["O", 0.9359, 0.2411, 0.4476], ["O", 0.5419, 0.9045, 0.4853], ["O", 0.6813, 0.2666, 0.2321], ["O", 0.0066, 0.8198, 0.5462], ["Al", 0.6429, 0.2672, 0.3762], ["Y", 0.1599, 0.2023, 0.4348], ["Al", 0.8871, 0.0284, 0.2767], ["O", 0.9497, 0.9899, 0.4665], ["O", 0.5015, 0.9907, 0.3197], ["O", 0.0151, 0.4972, 0.7189], ["Al", 0.3611, 0.8598, 0.7168], ["O", 0.3058, 0.8912, 0.416], ["Al", 0.1773, 0.8126, 0.8181], ["O", 0.0276, 0.6493, 0.8286], ["O", 0.6804, 0.052, 0.5975], ["O", 0.0839, 0.8819, 0.6605], ["O", 0.0866, 0.2231, 0.8459], ["Al", 0.8635, 0.1744, 0.3835], ["O", 0.1622, 0.8254, 0.285], ["H", 0.3138, 0.0777, 0.2168], ["H", 0.4386, 0.7347, 0.1987], ["H", 0.0683, 0.0842, 0.2079], ["H", 0.3295, 0.3832, 0.2092], ["H", 0.2541, 0.9431, 0.905], ["H", 0.3961, 0.2197, 0.9157], ["H", 0.117, 0.2601, 0.8824], ["H", 0.5666, 0.0028, 0.86]]}, "structure_after_r2scan": {"lattice_angstrom": [[11.0, 0.0, 0.0], [-5.5, 9.526, 0.0], [0.0, 0.0, 24.357]], "sites_fractional": [["Mo", 0.1883, 0.7572, 0.0533], ["S", 0.8558, 0.4239, 0.9889], ["S", 0.8556, 0.424, 0.1179], ["Mo", 0.3564, 0.0921, 0.0539], ["S", 0.0216, 0.7569, 0.9891], ["S", 0.0213, 0.7564, 0.1179], ["Mo", 0.1887, 0.2582, 0.0529], ["S", 0.8571, 0.9251, 0.9883], ["S", 0.8538, 0.9227, 0.1172], ["Mo", 0.355, 0.592, 0.051], ["S", 0.022, 0.258, 0.9889], ["S", 0.0221, 0.2571, 0.1176], ["Mo", 0.5232, 0.9251, 0.0517], ["S", 0.1866, 0.5911, 0.9881], ["S", 0.1901, 0.5913, 0.1171], ["Mo", 0.5226, 0.4249, 0.0524], ["S", 0.1869, 0.0889, 0.9902], ["S", 0.1884, 0.0915, 0.1173], ["Mo", 0.6899, 0.7574, 0.0516], ["S", 0.3555, 0.4245, 0.9877], ["S", 0.3559, 0.4279, 0.1152], ["Mo", 0.8558, 0.0906, 0.053], ["S", 0.5234, 0.7586, 0.987], ["S", 0.5234, 0.7574, 0.1144], ["Mo", 0.6895, 0.2581, 0.0534], ["S", 0.3549, 0.9253, 0.9893], ["S", 0.3575, 0.924, 0.1171], ["Mo", 0.8554, 0.5901, 0.053], ["S", 0.5239, 0.2573, 0.9894], ["S", 0.5234, 0.2602, 0.1177], ["Mo", 0.021, 0.9229, 0.0536], ["S", 0.6899, 0.5904, 0.9879], ["S", 0.6885, 0.5914, 0.1165], ["Mo", 0.0222, 0.4243, 0.0533], ["S", 0.6907, 0.0927, 0.9885], ["S", 0.6883, 0.0903, 0.1167], ["Y", 0.6037, 0.3561, 0.4822], ["Y", 0.3787, 0.5145, 0.3964], ["O", 0.7521, 0.8247, 0.5675], ["Al", 0.8821, 0.4426, 0.5993], ["Y", 0.4652, 0.4565, 0.8454], ["O", 0.9591, 0.5216, 0.2755], ["Y", 0.9117, 0.9028, 0.6347], ["Y", 0.9947, 0.6659, 0.7141], ["O", 0.3203, 0.8193, 0.5489], ["Al", 0.2026, 0.6827, 0.414], ["O", 0.8175, 0.2969, 0.6459], ["Al", 0.1155, 0.2397, 0.5744], ["Y", 0.5662, 0.7662, 0.6286], ["Al", 0.85, 0.1602, 0.62], ["O", 0.4005, 0.2638, 0.7845], ["Al", 0.8339, 0.5357, 0.821], ["O", 0.4316, 0.621, 0.5519], ["O", 0.5409, 0.5502, 0.766], ["O", 0.1237, 0.8894, 0.7704], ["O", 0.5056, 0.2928, 0.661], ["O", 0.5576, 0.153, 0.4386], ["O", 0.3841, 0.0738, 0.2403], ["O", 0.663, 0.1834, 0.7292], ["Al", 0.7042, 0.6962, 0.7496], ["Al", 0.8697, 0.5785, 0.4187], ["O", 0.1952, 0.3718, 0.7331], ["O", 0.0461, 0.0474, 0.2448], ["O", 0.8187, 0.3804, 0.793], ["O", 0.527, 0.8915, 0.6961], ["O", 0.6896, 0.5616, 0.2539], ["O", 0.4171, 0.4626, 0.3121], ["Al", 0.8471, 0.3188, 0.7278], ["O", 0.7731, 0.2274, 0.3484], ["O", 0.6704, 0.4501, 0.8549], ["O", 0.7402, 0.9808, 0.4069], ["Y", 0.7762, 0.6372, 0.5519], ["O", 0.2237, 0.9342, 0.8667], ["O", 0.2802, 0.6191, 0.4625], ["Y", 0.5126, 0.8703, 0.3916], ["Al", 0.0449, 0.2018, 0.7081], ["O", 0.3314, 0.2854, 0.2206], ["O", 0.0498, 0.0583, 0.5722], ["O", 0.9502, 0.1386, 0.3262], ["O", 0.3556, 0.9999, 0.7], ["Al", 0.379, 0.4428, 0.5322], ["Y", 0.1904, 0.5059, 0.6608], ["O", 0.892, 0.5929, 0.6299], ["Al", 0.4587, 0.2978, 0.5942], ["O", 0.5033, 0.2284, 0.3341], ["Y", 0.5602, 0.017, 0.2389], ["O", 0.4135, 0.3928, 0.4642], ["O", 0.8057, 0.428, 0.5343], ["O", 0.0647, 0.2757, 0.6399], ["O", 0.2845, 0.6529, 0.3569], ["O", 0.8213, 0.6326, 0.7648], ["O", 0.9264, 0.2101, 0.5538], ["Y", 0.9246, 0.6967, 0.2811], ["O", 0.4376, 0.7411, 0.2385], ["O", 0.2239, 0.7204, 0.6715], ["O", 0.7421, 0.8449, 0.7864], ["O", 0.1783, 0.347, 0.3825], ["O", 0.0268, 0.5797, 0.4359], ["O", 0.8689, 0.0553, 0.6744], ["O", 0.2866, 0.7667, 0.7818], ["O", 0.4884, 0.1765, 0.5584], ["O", 0.1162, 0.3946, 0.2552], ["Y", 0.7757, 0.0149, 0.5052], ["Y", 0.5571, 0.1155, 0.6491], ["O", 0.8108, 0.8366, 0.3026], ["O", 0.7299, 0.4118, 0.4065], ["O", 0.4077, 0.5717, 0.6645], ["Al", 0.1911, 0.985, 0.7081], ["O", 0.1415, 0.1117, 0.7194], ["Y", 0.5402, 0.3291, 0.2568], ["Y", 0.7116, 0.0024, 0.7568], ["Y", 0.1911, 0.6191, 0.2758], ["O", 0.1946, 0.1048, 0.3593], ["Y", 0.5808, 0.663, 0.2844], ["Al", 0.3937, 0.7307, 0.5138], ["O", 0.5966, 0.0481, 0.8279], ["O", 0.1862, 0.3524, 0.5156], ["O", 0.5788, 0.7107, 0.3743], ["O", 0.7712, 0.0444, 0.2386], ["Y", 0.5888, 0.2399, 0.8055], ["Y", 0.8047, 0.8131, 0.3985], ["O", 0.7719, 0.6295, 0.4636], ["O", 0.287, 0.4837, 0.8532], ["Y", 0.1927, 0.2684, 0.3001], ["Y", 0.3026, 0.9951, 0.3316], ["Y", 0.4047, 0.3941, 0.7083], ["Y", 0.1085, 0.4235, 0.805], ["Y", 0.0265, 0.4105, 0.4934], ["O", 0.2217, 0.0514, 0.4883], ["Y", 0.1306, 0.7436, 0.5939], ["O", 0.0653, 0.5144, 0.5827], ["Al", 0.0546, 0.9589, 0.5162], ["O", 0.355, 0.2351, 0.8842], ["O", 0.7223, 0.74, 0.6779], ["Y", 0.196, 0.107, 0.8188], ["Y", 0.8837, 0.2986, 0.2673], ["Y", 0.3912, 0.0054, 0.4929], ["O", 0.5548, 0.4566, 0.5563], ["O", 0.9242, 0.2181, 0.7541], ["O", 0.9116, 0.7033, 0.3679], ["O", 0.3058, 0.3108, 0.5911], ["O", 0.9325, 0.2185, 0.4462], ["O", 0.5371, 0.8818, 0.4852], ["O", 0.6782, 0.2454, 0.2311], ["O", 0.0004, 0.7981, 0.5462], ["Al", 0.6365, 0.2447, 0.3762], ["Y", 0.1549, 0.1813, 0.4344], ["Al", 0.8827, 0.0058, 0.2754], ["O", 0.9443, 0.9672, 0.4656], ["O", 0.4966, 0.9687, 0.3205], ["O", 0.0128, 0.479, 0.7179], ["Al", 0.3546, 0.8389, 0.7176], ["O", 0.2995, 0.8684, 0.4151], ["Al", 0.168, 0.7941, 0.8188], ["O", 0.0192, 0.631, 0.8323], ["O", 0.6749, 0.0318, 0.5978], ["O", 0.0793, 0.8628, 0.6602], ["O", 0.0801, 0.2125, 0.8455], ["Al", 0.8571, 0.151, 0.3827], ["O", 0.1579, 0.8034, 0.2839], ["H", 0.3046, 0.053, 0.2175], ["H", 0.4342, 0.7146, 0.2004], ["H", 0.0742, 0.0768, 0.2076], ["H", 0.3266, 0.3673, 0.2097], ["H", 0.2714, 0.944, 0.9008], ["H", 0.3336, 0.214, 0.9224], ["H", 0.1455, 0.2751, 0.8733], ["H", 0.5518, 0.9771, 0.8557]]}, "definitions": "The barrier for holes is the channel's valence edge less the insulator's, and that for electrons is the insulator's conduction edge less the channel's. By our own rule, the glass's valence edge passes over one filled level for every 20 anions, which in oxides usually puts it 0.2 to 0.7 eV under the highest, and with nitrogen can put it further. Its conduction edge passes over up to as many empty levels that are spread over fewer than ten atoms.", "run_times": ["r²SCAN and HSE06 on the channel in our DFT code, 2 runs (3 to 12 atoms): 8 to 30 s each on 16 vCPUs (AMD EPYC, Intel Xeon).", "melt, quench and vibrations of the glass with PET-MAD, 6 runs (105 atoms): 1,989 to 2,184 s each on 4 vCPUs (AMD EPYC).", "r²SCAN relaxation of the glass in our DFT code, 6 runs (105 atoms): 94 to 702 s each on 16 vCPUs (AMD EPYC, Intel Xeon).", "levels of the glass in our DFT code, once with HSE06 and twice with dielectric-dependent PBE0, 6 runs (105 atoms): 182 to 399 s each on 16 vCPUs (AMD EPYC, Intel Xeon).", "melt and quench of the film with PET-MAD, 16 runs (132 atoms): 897 to 2,936 s each on 4 vCPUs (AMD EPYC, Intel Xeon).", "relaxation of the sheet on the film with PET-MAD and D3, 16 runs (168 atoms): 402 to 1,343 s each on 4 vCPUs (AMD EPYC).", "r²SCAN+rVV10 relaxation of the stack in our DFT code, 16 runs (168 atoms): 68 to 180 s each on 16 vCPUs (AMD EPYC, Intel Xeon)."]}